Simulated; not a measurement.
{"film": "amorphous In–Ga–Zn oxide (In:Ga:Zn = 2:3:1)", "defect": "one added H", "method": "Plane-wave PAW DFT in VASP 6.6.1, with the potentials In_d, Ga_d_GW, Zn, O and H, at 450 eV, in a periodic amorphous cell of about 72 metal atoms, made self-consistent at the one k-point (¼, ¼, ¼). Each run begins with a rough one in PBEsol, which in a charged cell gives a BRMIX warning, as it starts from neutral atoms. Every run is a single point at a structure that r²SCAN relaxed in our DFT code, in a cell that a learned potential had quenched. A defect's structure is a minimum from a search about one site. It needn't be the lowest there, nor its charge the stable one. The cell has one defect for about 100 O, and a uniform background cancels any charge. Its O are matched to the perfect film's by the least movement, which also names any vacant site, and a distance from the defect is from the nearest of that site and its H. r²SCAN and LAK are meta-GGAs, and HSE06 is a screened hybrid. A shift is a core electron's binding energy, as XPS sees it, less its element's mean in the perfect cell. An initial-state shift has no hole, and is that of the depth of r²SCAN's 1s level, for the metals too. A shift with the hole comes from the cost in total energy of taking an electron from one atom's O 1s, In 3d, Ga 2p or Zn 2p shell and out of the cell, while the valence electrons relax, without spin, and the atoms and the other core electrons are held. That cost less the 1s level's depth is set against its mean over eight O, or two atoms of that metal, drawn at random from the perfect cell, and the difference is added to the initial-state shift. A defect's cell is aligned with the perfect one on the levels of the half of the atoms that lie furthest from the defect. The atoms described are any hydroxyl's O, the nearest metal to any H on metal and, where electrons are trapped, the nearby metal or pair of metals whose spheres gain most s electrons in r²SCAN. Beside an H, those must also match the metals that hold the electrons in our DFT code. If that leaves no O or no metal, the most changed one is added, which is that within 4 Å whose 1s level the defect moves most, up or down. In, Ga and Zn count as bonded to O within 2.65, 2.35 and 2.5 Å, and to H within 2.45, 2.2 and 2.25, and H to O within 1.3.", "film's_making": "The film is modelled by 8 cubic, periodic and stoichiometric cells of 174 atoms, with no surface and no hydrogen of their own. A learned potential cooled each from a melt, at 10 K/ps from 1,900 to 700 K, at no pressure. r²SCAN relaxed the cells to zero pressure, though a cube keeps a shear stress of about 1 GPa, and aged them: it put a vacancy (neutral, and +2) or a proton at each O, or a hydride beside each metal atom, relaxed, undid that and relaxed again, and kept any form that was over 0.04 eV lower with no O–O or metal–metal bond. A wider search can still find lower ones. A sputtered or ALD film isn't made so, and its structure may differ.", "known_errors": "An initial-state shift can have the wrong sign beside a defect: in our first 450 or so defects, r²SCAN's hole added 0.4 to 1.0 eV at a hydroxyl, and took 0.3 to 1.0 eV from a metal with trapped electrons, 0.2 ± 0.1 from a hydride's metal and 0.1 ± 0.2 from an O beside a vacancy. Beside a charged defect that was alone, with no free carriers, the shifts would be roughly 0.2 eV higher for each positive charge and lower for each negative one, which can be 100% of them, and that isn't added. The few drawn atoms leave the zero of the shifts with a hole unsure by about 0.04 eV, or 8% of a shift of 0.5 eV. In five defects' cells, a cutoff of 600 eV or four k-points moved r²SCAN's shifts by at most 0.01 eV, or 2% of their mean size. Between gases, such shifts were within about 5% of those of PySCF with all electrons, though each metal had only two or three gases. No larger cell was tried, and no second code has repeated a film.", "lab_check": "Against hydroxyls' measured O 1s shifts in eight crystalline hydroxides and oxyhydroxides, r²SCAN's were 14% (0.16 eV) off on average, mostly too small, which passes our bar of 25%. LAK's and HSE06's were 12% off. In amorphous InGaZnO₄, ZnGa₂O₄ and ZnAl₂O₄, seven separations of O 1s from a metal's line, less the same in that metal's own oxide, were 92% (0.23 eV) off in r²SCAN, which misses that bar, though the sources themselves scatter by 0.1 to 0.3 eV. The shifts of metal–metal bonds in GaSe and InSe had the right sign and were 33% too small, but are too few for a test. No shift at a vacancy or a hydride was checked.", "series": "XPS shifts: added H atoms in amorphous In–Ga–Zn oxide (In:Ga:Zn = 2:3:1)", "cell": {"name": "cell 3, site 169", "atoms_with_no_defect": "In24 Ga36 Zn12 O102", "side_Å": 12.95, "film's_density_g/cm³": 5.81}, "charge": "−1", "hydrogen_is": "a hydroxyl", "atoms_within_4_Å_of_the_defect_or_described_below,_by_their_numbers_in_this_cell,_xyz_in_Å": "H 174: 0.00 0.00 0.00; O 152: -0.34 0.43 -0.81; O 89: 0.30 -0.47 1.83; Ga 54: 0.22 2.26 -1.12; In 19: -2.37 -0.36 -1.03; O 96: 0.87 -2.07 -1.45; In 9: 1.92 0.93 1.69; O 111: 2.80 -0.14 0.11; O 169: 1.20 2.54 0.50; O 116: -2.65 0.66 0.91; In 23: 0.42 -0.66 -2.94; In 22: 2.33 -2.20 0.09; In 16: -1.59 -0.12 2.80; O 170: -1.97 -2.53 -0.47; Ga 45: -2.00 2.40 1.30; O 147: -1.24 3.16 -0.15; Ga 49: -0.32 -3.31 -0.82; O 160: -0.90 1.92 2.73; In 3: 2.84 0.53 -1.94; O 139: -1.68 -0.79 -2.98; O 140: 0.77 -3.46 0.71; O 107: 1.85 2.40 -2.18; O 158: -0.64 2.39 -2.84; Ga 30: 0.81 -1.41 3.42", "about_this_form": ["A wider search in r²SCAN has since found a lower form at this site and charge.", "In r²SCAN this form's highest filled level lies over the conduction edge or within 0.3 eV of it, so in a larger cell the band may take its electrons.", "Its H is bonded as at charge +1, and metals nearby trap the two further electrons. Except in Ga-rich films with no In, such forms nearly always lie over their site's form at +1 in HSE06, even with the Fermi level at the conduction edge."], "atoms": [{"line": "O 1s of atom 152", "is": "a hydroxyl's O", "neighbours_(and_how_many_O_each_metal_has)": "Ga at 1.95 Å (5 O), In at 2.18 Å (6 O), In at 2.51 Å (5 O); H at 0.982 Å", "from_the_defect_Å": 0.98, "in_the_perfect_film": "Ga at 1.83 Å (4 O), In at 2.07 Å (6 O), In at 2.21 Å (6 O)", "moved_from_there_Å": 0.26, "initial-state_shift_in_r²SCAN_eV": 0.93, "of_which_the_change_from_the_perfect_film_eV": 1.75, "shift_with_the_hole_eV": {"r²SCAN": 1.42, "LAK": 1.56, "HSE06": 1.41}}, {"line": "In 3d of atom 3", "is": "a metal with a share of the trapped electrons", "neighbours": "O at 2.09, 2.13, 2.15 and 2.62 Å; nearest metal In at 2.88 Å", "from_the_defect_Å": 3.48, "in_the_perfect_film": "O at 2.08, 2.13, 2.14, 2.22, 2.30 and 2.47 Å; nearest metal Zn at 3.07 Å", "moved_from_there_Å": 0.95, "s_electrons_gained_in_r²SCAN": 0.16, "initial-state_shift_in_r²SCAN_eV": 0.18, "of_which_the_change_from_the_perfect_film_eV": -0.09, "shift_with_the_hole_eV": {"r²SCAN": -0.57, "LAK": -0.63, "HSE06": -0.62}}, {"line": "In 3d of atom 23", "is": "a metal with a share of the trapped electrons", "neighbours": "O at 2.10, 2.10, 2.29, 2.42 and 2.51 Å; nearest metal In at 2.88 Å", "from_the_defect_Å": 3.04, "in_the_perfect_film": "O at 2.09, 2.10, 2.21, 2.21, 2.24 and 2.36 Å; nearest metal Ga at 2.90 Å", "moved_from_there_Å": 0.17, "s_electrons_gained_in_r²SCAN": 0.12, "initial-state_shift_in_r²SCAN_eV": 0.12, "of_which_the_change_from_the_perfect_film_eV": 0.23, "shift_with_the_hole_eV": {"r²SCAN": -0.6, "LAK": -0.65, "HSE06": -0.67}}], "other_atoms_within_4_Å": {"columns": "the atom (and its neighbours), its distance from the defect in Å, its initial-state shift in r²SCAN, and the change in that from the perfect film, in eV", "rows": ["O 89 (In2Ga) 1.91 -0.12 -0.07", "Ga 54 (5 O, was 4 O) 2.54 -0.13 0.01", "In 19 (6 O) 2.61 0.29 0.59", "O 96 (In2Ga) 2.67 -0.82 -0.09", "In 9 (5 O, was 4 O) 2.72 -0.11 -0.20", "O 111 (In3, was In3Ga) 2.81 -0.08 -0.10", "O 169 (InGa2) 2.86 -0.39 -0.49", "O 116 (In3Ga) 2.88 0.46 0.06", "In 22 (5 O) 3.20 -0.26 -0.04", "In 16 (7 O, was 6 O) 3.23 0.33 0.10", "O 170 (InGa2) 3.24 0.26 0.09", "Ga 45 (4 O) 3.39 0.05 0.09", "O 147 (Ga2Zn) 3.40 -0.10 0.00", "Ga 49 (4 O) 3.42 -0.36 -0.04", "O 160 (InGa2) 3.46 0.01 -0.06", "O 139 (In2Ga) 3.51 -0.12 0.32", "O 140 (InGa2) 3.61 -0.15 -0.01", "O 107 (In3Ga, was In2GaZn) 3.73 -0.82 -0.86", "O 158 (InGaZn) 3.76 -0.27 -0.27", "Ga 30 (5 O) 3.78 0.17 0.14"]}, "initial-state_shifts_in_r²SCAN_of_the_cell's_101_O_other_than_a_hydroxyl's": {"mean_change_from_the_perfect_film_of_the_12_within_4_Å_eV": -0.12, "greatest_eV": {"here": 0.92, "at_the_same_sites_in_the_perfect_film": 0.82}, "number_over_+0.8_eV": {"here": 2, "at_the_same_sites_in_the_perfect_film": 3}}, "rough_addition_to_the_shifts_beside_the_defect_if_it_were_alone,_with_no_background_or_free_carriers,_as_a_point_charge_in_the_film's_calculated_static_permittivity_eV": -0.2, "mean_seconds_for_one_hole_on_16_vCPUs,_with_the_last_two_starting_from_r²SCAN's_orbitals": {"the start in PBEsol": 299, "r²SCAN": 486, "LAK": 639, "HSE06": 3240}, "run_times": ["r²SCAN ground state, with core levels and field gradients, in VASP, 2 runs (174 to 175 atoms): 784 to 830 s each on 16 vCPUs (AMD EPYC, Intel Xeon).", "single points with a core hole in r²SCAN, then LAK, then HSE06, in VASP, 3 runs (175 atoms): 4,210 to 5,533 s each on 16 vCPUs (AMD EPYC, Intel Xeon).", "LAK ground state, with core levels and field gradients, in VASP (175 atoms): 806 s on 16 vCPUs (AMD EPYC).", "HSE06 ground state, with core levels and field gradients, in VASP (175 atoms): 3,493 s on 16 vCPUs (Intel Xeon)."]}